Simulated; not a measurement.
{"formula": "Ag2P3", "space_group": "C2/m", "property": "spin–orbit splittings at the band edges", "method": {"name": "r²SCAN with spin–orbit coupling", "program": "our DFT code", "known_error": "In our tests on 11 semiconductors with no atom heavier than tellurium, r²SCAN's split-off energies were typically 5% under the measured ones (in Carrier and Wei, arXiv:cond-mat/0403409), while its gaps are usually too narrow, and its spin splittings have had only one test against measurement (Sakano et al., arXiv:1205.3005)."}, "notes": ["The bands, and so the gap, were made self-consistent with spin–orbit coupling, with no atom moved.", "The crystal has an inversion, which with time reversal keeps every level twofold, so no band's spins are split.", "Coordinates of k are in the reciprocal axes of the conventional cell."], "structure": {"cell": {"a": 5.984, "b": 14.839, "c": 4.681, "beta": 109.64}, "sites": [["Ag", "4e", 0.25, 0.25, 0], ["Ag", "4h", 0, 0.1007, 0.5], ["P", "4i", 0.32, 0, 0.0256], ["P", "8j", 0.1698, 0.3814, 0.6846]], "relaxed_in": "r²SCAN", "starting_structure": "a calculated one, made by putting other elements into a structure from the Materials Project or the Crystallography Open Database and relaxing it with the learned potential PET-OMat"}, "values": {"r²SCAN_gap_without_the_coupling_eV": 0.61, "r²SCAN_gap_with_the_coupling_eV": 0.6, "valence_top_at": "Γ", "conduction_bottom_at": "zone-boundary point k = (0, 0, 0.5)", "valence_spin_splitting_meV": 0, "valence_spin_splitting_coefficient_α_eV_Å": 0, "conduction_spin_splitting_meV": 0, "conduction_spin_splitting_coefficient_α_eV_Å": 0}, "ground_state": {"method": "r²SCAN", "program": "our DFT code", "energy_above_hull_meV_per_atom": 14, "magnetic_order": "none"}, "repeats": [{"of": "a study of the band edges with spin–orbit coupling", "report": ["VASP calculated the crystal again in r²SCAN with spin–orbit coupling, self-consistently and with no atom moved. VASP's levels were taken at the k-points of our DFT code's edges. The bands without the coupling are our DFT code's.", "Band gap with the coupling: 0.61 eV, indirect, from Γ to the zone-boundary point k = (0, 0, 0.5). Here k is in the reciprocal axes of the conventional cell.", "Without the coupling, neither edge is a threefold level that lies clear of the other bands, so no split-off energy is given.", "The crystal has an inversion, which with time reversal keeps every level twofold, so no band's spins are split."]}], "notes_on_the_results": {"notes": ["Without the coupling, neither edge is a threefold level that lies clear of the other bands, so no split-off energy is given.", "The remaining notes are on the crystal's structure and ground state.", "At its size, the gap in r²SCAN is typically 20 to 40% too narrow, by our tests, and can be under half the real one."]}, "run_times": {"this_property": ["Our DFT code, r²SCAN+SOC single point with band energies (10 atoms, 81 k-points, with a search for the band edges over many further k-points): 11 s on 16 vCPUs (AMD EPYC)."]}}